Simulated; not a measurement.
{"formula": "Ca4PdO6", "space_group": "R-3c", "property": "dielectric response", "method": {"name": "r²SCAN perturbation theory, at 0 K", "program": "dft", "known_error": "In our tests against measurements, in r²SCAN, electronic permittivities under 5, in transition metals' compounds, were typically 10% off (4 crystals), and static ones under 20 were 4% off (85, mostly measured at room temperature)."}, "notes": ["The indices and the reflectance, at normal incidence, hold well below the gap and above the vibrations, and the polarisability is by Clausius and Mossotti's relation. A single permittivity is a mean over directions, and the single index and the reflectance follow from the mean electronic permittivity. The principal indices are listed lowest first, and the birefringence is their spread.", "Tensors have x along a and y in the plane of a and b, and a Born tensor is that of the atom at its site's listed position, with a row for each direction of the field. An element's sites are numbered in the structure's order.", "The listed frequencies are harmonic, at Γ and transverse, with each degenerate set given once. Stability away from Γ wasn't calculated.", "The remaining notes are on the crystal's structure and ground state.", "In our tests on compounds of Rh, Ir, Pd, Pt or Au with oxygen or a halogen, the gap in r²SCAN was typically 30 to 50% narrower than HSE06's, which may itself be too wide."], "values": {"static_permittivity": 15.9, "electronic_permittivity": 4.67, "ionic_permittivity": 11.2, "refractive_index": 2.16, "principal_refractive_indices": [2.14, 2.14, 2.202], "birefringence": 0.063, "reflectance_below_the_gap": 0.135, "electronic_polarisability_Å3_per_formula_unit": 18.3, "static_permittivity_tensor": [[16.3, 0, 0], [0, 16.3, 0], [0, 0, 15.0]], "electronic_permittivity_tensor": [[4.58, 0, 0], [0, 4.58, 0], [0, 0, 4.85]], "born_charges_e": [{"site": "Ca1", "mean": 2.27, "tensor": [[1.55, 0, 0], [0, 1.55, 0], [0, 0, 3.72]]}, {"site": "Ca2", "mean": 2.61, "tensor": [[2.56, 0, 0], [0, 2.89, 0.51], [0, 0.35, 2.38]]}, {"site": "Pd", "mean": 2.22, "tensor": [[2.11, -0.14, 0], [0.14, 2.11, 0], [0, 0, 2.44]]}, {"site": "O", "mean": -2.05, "tensor": [[-1.61, 0.43, -0.29], [0.33, -2.33, 0.72], [-0.35, 0.68, -2.22]]}], "infrared_active_frequencies_cm-1": [146, 159, 169, 182, 185, 244, 265, 265, 321, 325, 348, 377, 412, 423, 499, 508, 559], "permittivity_that_each_adds": [2.69, 0.33, 1.04, 0.58, 1.31, 2.11, 0.14, 0.0, 0.57, 0.09, 0.04, 0.01, 0.79, 0.13, 0.4, 0.63, 0.33], "other_optical_frequencies_cm-1": [114, 152, 153, 166, 191, 192, 218, 220, 222, 240, 256, 290, 315, 318, 326, 367, 390, 424, 449, 485, 543, 556, 575, 586, 600], "highest_polar_longitudinal_frequency_cm-1": 637}, "structure": {"cell": {"a": 9.28, "c": 11.182}, "sites": [["Ca", "6a", 0, 0, 0.25], ["Ca", "18e", 0.3662, 0, 0.25], ["Pd", "6b", 0, 0, 0], ["O", "36f", 0.0331, 0.1917, 0.3957]], "relaxed_in": "r²SCAN", "starting_structure": "a calculated one from the Materials Project"}, "ground_state": {"method": "r²SCAN", "program": "dft", "energy_above_hull_meV_per_atom": 0, "magnetic_order": "none"}, "notes_on_the_results": {"notes": ["Of the 11.2 that the ions add to the mean permittivity, 2.69 comes from the vibration at 146 cm⁻¹ (kinetic energy 62% Ca, 23% Pd and 14% O), 2.11 from that at 244 cm⁻¹ (87% Ca and 11% O) and 1.31 from that at 185 cm⁻¹ (70% Ca and 20% Pd). The polar vibrations' mean frequency, weighted by what each adds and taken over inverse squares, is 198 cm⁻¹.", "The lowest optical vibration's kinetic energy is 70% Ca and 30% O, and the highest one's 100% O.", "The structure's symmetry forbids piezoelectricity."]}, "run_times": {"this_property": ["r²SCAN DFPT Γ-point phonons, permittivity and Born charges with their ground state (22 atoms, 54 k-points, 54-point k-mesh for the density and further k-points of its own for the field's response): 77 s on 16 vCPUs (AMD EPYC)."]}}